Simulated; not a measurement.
{"material": "Tl on BeTe(110)", "family": "semiconductors under one contact", "design": {"semiconductor": "BeTe", "face": "(110)", "contact": "Tl"}, "name": "Tl on BeTe(110)", "semiconductor": "BeTe", "semiconductor_face": "(110)", "contact": "Tl", "contact_structure": "hcp", "contact_space_group": "P6_3/mmc", "spin": "none, so any magnetic order is left out", "terminating_element": null, "segregated_element": null, "method": "Periodic cells of alternating semiconductor and contact, each with two interfaces and its own orientation of the contact, which takes the strain. The learned potential PET-MAD chose each cell's endings and arrangement. Our DFT code then relaxed all but the semiconductor's middle in r²SCAN (PAW, 480 eV). A barrier joins r²SCAN's Fermi level to the bulk's HSE06 band edges through the electrostatic potential in that middle, with spin–orbit coupling in the valence edge. It and the interface energy are means of the cell's two interfaces. The interface energy is against the bulk semiconductor and the strained contact, whose strain energy is the learned potential's, at the chemical potentials given, which are in the middle of any range that is left free, and against the pure element for any added atoms. That with no reservoir has each cell at the potentials that favour it least, of those that the two crystals allow. A relaxation has settled once its forces are under 0.12 eV/Å and the next step promises under 0.03 eV, or once they are under 0.35 eV/Å and two steps have gained under 0.03 eV.", "check_against_measurements": {"summary": "The calculated electron barriers were compared with 84 published values, for cleanly laid metals and a few silicides on 16 semiconductors, and their difference between two semiconductors under one contact was 0.42 eV off (root mean square), or 0.38 eV without two partly finished cases. Diamond, SiC, GaN and ZnO were then set aside, as their barriers had been 0.6 to 1.2 eV off in separate checks of changing the contact, and on the other eleven it was 0.30 eV off, against 0.58 eV for predicting none, with barriers that were 0.16 eV too low on average, and nearly 0.4 eV on ZnS, ZnTe and CdTe. The difference between two contacts on one III–V crystal was worse than predicting none, and so was that between two nitrides or other such compounds on Si or Ge. On Ge, counting a later comparison, six of the seven contacts that were calculated under 0.35 eV measure 0.49 to 0.60. The ordered alloys, InAs, GaSb, AlSb, AlP, BP, BAs, BeTe, CdSe, the polar faces of CdS, compound contacts on any of these but Si and Ge, hole barriers, interface energies and the effect of changing the face are unchecked.", "properties": {"electron barrier": {"bar": "missed, with an error in a change of 0.42 eV, against a bar of 0.40 and 1.50 for predicting no change, once two partly finished cases are counted", "least_change_taken_as_resolved": "0.45 eV"}}, "failed": {"a barrier's change between two contacts on one III–V crystal": "an error in a change of 0.22 eV, against a bar of 0.40 and 0.17 for predicting no change", "a barrier's change between two nitrides or other such compounds on Si or Ge": "an error in a change of 0.36 eV, against a bar of 0.40 and 0.26 for predicting no change"}}, "notes": ["every interface is clean and at 0 K; the search lets the outer 3 to 4 Å of each crystal mix, which for a reactive metal can take up most or all of the contact, as that may be only 11 Å thick", "the search is short and can miss the lowest arrangement, and the barriers have no image lowering or band bending", "the k-mesh is shifted to leave out the zone's centre, so states at a band's very edge aren't sampled; a negative barrier means that the Fermi level lies in the band, and its size is rough", "VASP supplied the band edges' small steps from the k-mesh to the true extrema, and the spin–orbit shift"], "caution": "Some of these results are doubtful; see the notes after them.", "electron_barrier_eV": 2.32, "hole_barrier_eV": 0.09, "hse06_band_gap_eV": 2.41, "interface_energy_J_per_m2": 0.19, "interface_energy_with_no_reservoir_J_per_m2": 0.6, "values_are": "means over the cells", "cells_without_a_result": 0, "barrier_standard_error_eV": 0.15, "barrier_standard_error_is": "from the difference between a cell's two interfaces", "chemical_potentials_against_the_elements_eV": {"Be": -0.47, "Te": -0.47, "Tl": 0.0}, "cells": [{"contact_face": "(10-11)", "contact_strains_percent": [5.7, -4.6], "area_angstrom2": 45.3, "formula": "Be27Te32Tl20", "electron_barrier_eV": 2.32, "hole_barrier_eV": 0.09, "interface_energy_J_per_m2": 0.19, "rough_electron_barriers_at_the_semiconductors_upper_and_lower_faces_from_the_field_in_its_middle_eV": [2.17, 2.47], "k_mesh": [4, 4, 1], "largest_force_eV_per_angstrom": 0.062, "relaxation_settled": true, "thickest_mixed_layer_angstrom": 3.3, "contact_atoms": 20, "contact_atoms_over_3.6_angstrom_from_the_semiconductors": 8, "structure_from_the_learned_potential": {"lattice_angstrom": [[4.002, 5.66, 0.0], [-4.002, 5.66, 0.0], [0.988, -2.087, 45.534]], "species": ["Tl", "Tl", "Tl", "Tl", "Te", "Tl", "Tl", "Tl", "Tl", "Te", "Te", "Be", "Be", "Te", "Te", "Te", "Te", "Be", "Be", "Be", "Be", "Te", "Te", "Te", "Te", "Be", "Be", "Te", "Te", "Be", "Be", "Te", "Te", "Be", "Be", "Te", "Te", "Be", "Be", "Te", "Te", "Be", "Be", "Te", "Te", "Be", "Be", "Te", "Te", "Be", "Be", "Te", "Te", "Be", "Be", "Be", "Te", "Be", "Te", "Te", "Be", "Be", "Te", "Te", "Te", "Be", "Tl", "Te", "Tl", "Tl", "Tl", "Tl", "Tl", "Tl", "Tl", "Tl", "Tl", "Tl", "Tl"], "cartesian_positions_angstrom": [[-0.111, 5.384, -20.33], [-3.707, 5.426, -20.123], [2.024, 8.14, -19.863], [-1.833, 8.256, -19.853], [1.962, 5.287, -18.02], [0.146, 8.34, -16.735], [-0.098, 2.669, -16.763], [0.137, 10.915, -14.836], [-0.137, 5.24, -14.834], [-1.994, 7.789, -14.428], [2.005, 7.381, -14.206], [-1.998, 8.608, -12.075], [2.004, 8.488, -12.015], [0.036, 9.918, -11.93], [-0.027, 4.255, -11.926], [-1.998, 7.105, -10.064], [2.003, 7.06, -10.01], [0.018, 11.344, -9.99], [-0.013, 5.683, -9.988], [-2.0, 8.495, -8.041], [2.002, 8.487, -8.024], [-0.003, 4.248, -7.987], [0.007, 9.909, -7.988], [-2.001, 7.075, -6.004], [2.001, 7.075, -6.004], [-4.002, 5.66, -6.004], [0.0, 5.66, -6.004], [0.0, 9.905, -4.002], [0.0, 4.245, -4.002], [-2.001, 8.49, -4.002], [-2.001, 2.83, -4.002], [-2.001, 7.075, -2.001], [2.001, 7.075, -2.001], [0.0, 0.0, -2.001], [0.0, 5.66, -2.001], [0.0, 9.905, 0.0], [0.0, 4.245, 0.0], [2.001, 2.83, 0.0], [-2.001, 2.83, 0.0], [-2.001, 7.075, 2.001], [2.001, 7.075, 2.001], [-4.002, 5.66, 2.001], [0.0, 5.66, 2.001], [0.0, 9.905, 4.002], [0.0, 4.245, 4.002], [2.001, 2.83, 4.002], [-2.001, 2.83, 4.002], [-2.001, 7.075, 6.004], [2.001, 7.075, 6.004], [-4.002, 5.66, 6.004], [0.0, 5.66, 6.004], [-0.002, 4.235, 7.972], [-0.002, 9.919, 8.028], [-1.998, 8.494, 8.012], [1.992, 8.491, 8.017], [-0.01, 5.672, 9.952], [1.979, 7.072, 10.014], [-0.003, 11.336, 10.07], [-1.989, 7.08, 10.006], [-0.01, 4.175, 11.843], [-1.972, 8.532, 11.994], [1.964, 8.504, 12.017], [0.001, 9.976, 12.121], [-2.108, 7.292, 14.068], [2.054, 7.255, 14.114], [-0.009, 0.164, 14.156], [-0.055, 5.147, 14.646], [0.083, 10.542, 16.501], [-1.251, 3.095, 16.803], [-1.774, 7.909, 17.096], [1.209, 5.819, 17.549], [0.94, 8.813, 19.768], [-1.098, 6.051, 20.124], [3.416, 6.198, 20.063], [1.219, 3.479, 20.1], [-0.827, 9.019, 22.739], [-2.857, 6.183, 22.976], [1.071, 6.147, 22.748], [-1.035, 3.276, 22.448]]}, "structure_relaxed_in_r2scan": {"lattice_angstrom": [[4.002, 5.66, 0.0], [-4.002, 5.66, 0.0], [1.082, -2.005, 45.262]], "species": ["Tl", "Tl", "Tl", "Tl", "Te", "Tl", "Tl", "Tl", "Tl", "Te", "Te", "Be", "Be", "Te", "Te", "Te", "Te", "Be", "Be", "Be", "Be", "Te", "Te", "Te", "Te", "Be", "Be", "Te", "Te", "Be", "Be", "Te", "Te", "Be", "Be", "Te", "Te", "Be", "Be", "Te", "Te", "Be", "Be", "Te", "Te", "Be", "Be", "Te", "Te", "Be", "Be", "Te", "Te", "Be", "Be", "Be", "Te", "Be", "Te", "Te", "Be", "Be", "Te", "Te", "Te", "Be", "Tl", "Te", "Tl", "Tl", "Tl", "Tl", "Tl", "Tl", "Tl", "Tl", "Tl", "Tl", "Tl"], "cartesian_positions_angstrom": [[-0.149, 5.442, -20.405], [-3.601, 5.471, -20.094], [1.892, 8.172, -19.8], [-1.865, 8.256, -19.824], [2.023, 5.264, -18.145], [0.148, 8.299, -16.689], [-0.097, 2.623, -16.739], [0.114, 10.84, -14.802], [-0.082, 5.166, -14.816], [-1.987, 7.747, -14.446], [2.016, 7.427, -14.221], [-1.992, 8.577, -12.019], [2.01, 8.509, -11.976], [0.024, 9.908, -11.898], [-0.007, 4.248, -11.904], [-1.995, 7.085, -10.04], [2.008, 7.066, -10.001], [0.012, 11.347, -9.961], [0.0, 5.688, -9.963], [-1.998, 8.493, -8.021], [2.005, 8.491, -8.007], [0.001, 4.248, -7.992], [0.006, 9.908, -7.99], [-2.001, 7.075, -6.004], [2.001, 7.075, -6.004], [-4.002, 5.66, -6.004], [0.0, 5.66, -6.004], [0.0, 9.905, -4.002], [0.0, 4.245, -4.002], [-2.001, 8.49, -4.002], [-2.001, 2.83, -4.002], [-2.001, 7.075, -2.001], [2.001, 7.075, -2.001], [0.0, 0.0, -2.001], [0.0, 5.66, -2.001], [0.0, 9.905, 0.0], [0.0, 4.245, 0.0], [2.001, 2.83, 0.0], [-2.001, 2.83, 0.0], [-2.001, 7.075, 2.001], [2.001, 7.075, 2.001], [-4.002, 5.66, 2.001], [0.0, 5.66, 2.001], [0.0, 9.905, 4.002], [0.0, 4.245, 4.002], [2.001, 2.83, 4.002], [-2.001, 2.83, 4.002], [-2.001, 7.075, 6.004], [2.001, 7.075, 6.004], [-4.002, 5.66, 6.004], [0.0, 5.66, 6.004], [-0.001, 4.23, 7.973], [0.001, 9.916, 8.034], [-1.993, 8.488, 8.002], [1.993, 8.483, 8.011], [-0.004, 5.666, 9.93], [1.983, 7.062, 10.017], [0.003, 11.326, 10.065], [-1.983, 7.068, 9.998], [-0.003, 4.151, 11.816], [-1.961, 8.514, 11.964], [1.973, 8.491, 12.002], [0.005, 9.966, 12.122], [-2.07, 7.25, 14.049], [2.071, 7.248, 14.144], [0.009, 0.148, 14.159], [-0.017, 5.071, 14.613], [0.102, 10.522, 16.552], [-1.224, 3.132, 16.788], [-1.921, 7.824, 17.029], [1.232, 5.911, 17.485], [0.829, 8.599, 19.661], [-1.261, 6.036, 20.26], [3.54, 6.227, 20.217], [1.245, 3.69, 20.124], [-0.699, 9.031, 22.632], [-2.944, 6.302, 23.044], [1.108, 6.121, 22.618], [-1.209, 3.32, 22.177]]}}], "notes_on_the_results": {"notes": ["in cell 1 the two interfaces together are rich in the semiconductor's anions, as the search could choose among a face's endings and add atoms; a real contact with fewer to draw on could have another barrier", "at hole barriers under 0.00 eV the Fermi level is inside r²SCAN's own valence band, whose holes may hold the barrier up", "in its cell the two crystals have mixed, so the interface isn't abrupt: the barrier there is that of the mixed layer found, and not of the contact's own crystal and face, and the interface energy includes the heat of that reaction, as far as this thin cell and short search let it go", "the search could add or remove atoms at the chemical potentials given, as if from a reservoir, and the interface energy includes what that gained; had the two crystals been their only source, with pure elements left over, the same cells would give 0.60 J/m², or less if those elements reacted in turn"]}, "run_times": ["structure search with the learned potential PET-MAD (79 atoms): 354 s on 16 vCPUs (AMD EPYC).", "r²SCAN relaxation in our DFT code (79 atoms): 72 s on 16 vCPUs (AMD EPYC).", "r²SCAN single point in our DFT code (79 atoms): 208 s on 16 vCPUs (AMD EPYC)."]}